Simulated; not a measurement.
{"material": "amorphous Hf₅₂Si₂₆La₂₂ oxide", "nominal_atomic_percent": {"Hf": 17.99, "La": 7.61, "O": 65.4, "Si": 9.0}, "how_its_cells_were_made": "The learned potential PET-MAD-S 1.6 cooled 6 melts of about 100 atoms (starting temperature 4300 to 4500 K) at 94 to 98 K/ps, with its pressure corrected to DFT's, to 45% of their starting temperature, and then to 300 K in a few ps. VASP, in r²SCAN+rVV10 without spin, then relaxed each glass's atoms and volume at 0 K. Springs kept the hot anions from pairing. So fast a quench leaves more disorder than a real glass has, and the composition may really crystallise or unmix.", "cells": 6, "density": {"method": "The volume that VASP's r²SCAN+rVV10 gave after the learned potential's quench.", "known_error": "It was 4% from the measured density (root mean square) in 45 oxide glasses and dense films.", "g_per_cm3": 6.95}, "thermal_conductivity": {"method": "Calculated by the harmonic theory of Allen and Feldman, in r²SCAN+rVV10 without spin, by our plane-wave PAW DFT code. That relaxed each cell's atoms again at its volume, to 0.003 eV/Å, and found its force constants by perturbation theory, at 500 eV and Γ. They were interpolated to 4×4×4 wavevectors, with the long-ranged forces of the Born charges. A mode's diffusivity sums its couplings to the others by the heat flux, and we gave that sum's delta function a Gaussian's standard deviation of 1.1 to 1.2 meV, which is four spacings of the lower half of the modes. The modes have Bose–Einstein statistics, and the structure is frozen at every temperature. Anharmonicity, the long free paths of sound waves, any electrons' heat and a film's interfaces are left out.", "known_error": "It usually reads low, and it failed its check on films. For about 55 bulk oxide glasses at room temperature, it gave a median 0.8 of the measured value, and 0.65 to 1.1 for eight in ten. About a quarter of those were measured as diffusivities, which we multiplied by our own heat capacities. For 19 oxide and nitride films the median was 0.8 too, but that range was 0.5 to 1.6, and it predicted the changes between one laboratory's films no better than assuming none. In–Zn and In–Ga–Zn oxides read 0.45 to 0.75, and no oxide of Hf or Zr could be checked. Other temperatures are nearly unchecked, and the cold values can be much lower still, as Si₃N₄'s was at 100 K.", "numerical_tests": "In tests on three to fourteen oxide cells each, other k-points, a higher cutoff or HSE06 moved the value at 300 K by under 2%. Twice the atoms moved Al₂O₃'s by 2%, and SiO₂'s by −1 ± 8%. VASP's force constants, with our own sum, agreed within 3% in two cells.", "cautions": ["Some of these results are doubtful; see the notes after them."], "at_300_k_w_per_m_k": 0.677, "its_standard_error_over_the_cells": 0.01, "by_cell_at_300_k_w_per_m_k": {"1": 0.708, "2": 0.678, "3": 0.659, "4": 0.619, "5": 0.688, "6": 0.714}, "thermal_diffusivity_at_300_k_mm2_per_s": 0.299, "by_temperature_w_per_m_k": {"100 K": 0.354, "150 K": 0.476, "200 K": 0.566, "250 K": 0.631, "300 K": 0.677, "400 K": 0.737, "500 K": 0.771, "600 K": 0.792}, "notes_on_the_results": {"cautions": ["In cells 1, 3 and 6, some interpolated modes away from Γ are imaginary, and are left out.", "In cell 1, halving or doubling the Gaussian changes the value at 100 K by 10%."]}}, "minimum_thermal_conductivity": {"method": "Cahill and Pohl's formula, for comparison, with the speeds of sound from Voigt's averages of VASP's r²SCAN+rVV10 elastic constants. For those a learned potential proposed how the ions follow a strain.", "known_error": "For about 75 oxides and nitrides, the value at 300 K was a median 1.0 times the measured one, and 0.7 to 1.6 for eight in ten. Such cells' Young's moduli average about a fifth under the measured ones, so the speeds are probably a tenth low.", "longitudinal_and_transverse_speeds_km_per_s": [4.62, 2.39], "at_300_k_w_per_m_k": 0.85, "at_high_temperature_w_per_m_k": 0.93}, "thermodynamics": {"method": "Our harmonic sums over the same r²SCAN+rVV10 modes of our DFT code, at constant volume.", "known_error": "They weren't checked against measurements. They leave out anharmonicity, expansion, the glass transition and the configurational entropy.", "heat_capacity_j_per_g_k": {"100 K": 0.141, "150 K": 0.206, "200 K": 0.258, "250 K": 0.297, "300 K": 0.326, "400 K": 0.366, "500 K": 0.39, "600 K": 0.405}, "vibrational_entropy_at_300_k_j_per_k_and_mole_of_atoms": 19.9, "zero_point_energy_mev_per_atom": 73.8}, "vibrations": {"method": "Our sums over the same harmonic r²SCAN+rVV10 modes and Allen–Feldman diffusivities of our DFT code, with the cells pooled. A participation ratio is 1 where all atoms share a mode's energy equally.", "known_error": "They weren't checked against measurements. In four cells of various glasses, VASP's wavenumbers agreed within about 5 cm⁻¹ (root mean square). So small a cell describes the lowest band poorly, and overstates a localised mode's participation ratio.", "columns": ["per cent of the modes", "their mean diffusivity in mm²/s", "per cent of the conductivity at 300 K", "their mean participation ratio at Γ", "per cent of the infrared intensity at Γ, by the Born charges of every cell"], "by_wavenumber_per_cm": {"0 to 100": [10.7, 0.507, 24.8, 0.21, 1.2], "100 to 200": [18.4, 0.318, 25.7, 0.3, 6.4], "200 to 300": [14.6, 0.244, 14.6, 0.36, 14.9], "300 to 400": [13.2, 0.259, 12.5, 0.33, 17.5], "400 to 500": [12.2, 0.265, 10.2, 0.31, 14.6], "500 to 600": [10.9, 0.25, 7.2, 0.3, 12.8], "600 to 700": [5.5, 0.254, 3.1, 0.2, 6.1], "700 to 800": [3.5, 0.133, 0.8, 0.12, 3.4], "800 to 900": [3.6, 0.053, 0.2, 0.07, 5.6], "900 to 1000": [5.1, 0.139, 0.7, 0.11, 11.6], "1000 to 1100": [2.1, 0.137, 0.2, 0.07, 5.2], "1100 to 1200": [0.3, 0.044, 0.0, 0.02, 0.7]}}, "dielectric_response": {"method": "Perturbation theory in r²SCAN+rVV10 by our DFT code, on a shifted 2×2×2 mesh, with the ions' part from the harmonic modes at Γ. One soft mode can dominate that part in a cell, so these are medians over every cell.", "known_error": "These weren't themselves checked against measurements. In 356 oxide cells both constants were a median 2% above those of a method in VASP, whose static constant erred by about 25% against measured oxides. That one was 1.6 to 1.8 times too high for five of nine films with much La or Zr, and only 0.4 to 0.6 of the four highest measured constants, those of Nb₂O₅, SrTa₂O₆, LaLuO₃ and a bismuth borate.", "electronic_dielectric_constant": 3.79, "static_dielectric_constant": 17.7, "mean_born_charges_e": {"Hf": 4.81, "La": 4.2, "O": -2.29, "Si": 3.42}}, "run_times": ["r²SCAN+rVV10 relaxation, perturbation theory with a field and Allen–Feldman sums in our DFT code, 6 runs (96 to 101 atoms): 622 to 836 s each on 16 vCPUs (AMD EPYC)."]}